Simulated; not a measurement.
{"formula": "BaMg2AuGa", "space_group": "I4mm", "property": "optical response and colour of a metal", "method": {"name": "r²SCAN", "program": "dft", "known_error": "In our tests on 21 metals, its reflectance near 633 nm missed the measured one by 4 percentage points in the median, but by 19 to 28 in copper, TiN and AuAl₂, and in an earlier test by 38 in VN."}, "notes": ["The spectrum is that of independent particles, without local fields or spin–orbit coupling. The free electrons' damping isn't calculated, but taken as 0.1 eV. The transitions between bands are smeared by 0.1 eV, and their lifetimes, which would smooth peaks and dips, are left out.", "A reflectance is a flat surface's at normal incidence, and the colour is that of its mirror reflection in daylight. They and ε are means over polarisations. The film is free-standing and has that mean ε, and the sunlight is AM1.5G. The sphere is far smaller than the wavelength, and a value for a range is a mean over photon energy. The dip is the lowest clear local minimum from 390 to 750 nm, and its place is only rough.", "r²SCAN puts the filled d bands of Au too high, so any transitions from them begin too low, in a true metal by some tenths of an eV.", "The lowest plasmon is taken as the first energy at which ε₁ rises through zero with an ε₂ under 2, or under 5 if that zero is sharp. The strongest peak of energy loss can lie far higher. Over 8 eV ε₁ often grazes zero, so the plasmon can be many eV wide, and another zero could have counted. Its energy hasn't been tested against measurement."], "structure": {"cell": {"a": 4.736, "c": 11.351}, "sites": [["Ba", "2a", 0, 0, 0], ["Mg", "4b", 0, 0.5, 0.2451], ["Au", "2a", 0, 0, 0.3794], ["Ga", "2a", 0, 0, 0.6107]], "relaxed_in": "r²SCAN", "starting_structure": "a calculated one from the Open Quantum Materials Database"}, "values": {"unscreened_plasma_energy_of_free_electrons_eV": 4.04, "least_unscreened_plasma_energy_over_polarisations_eV": 3.57, "polarisation_of_plasmon_and_onset": "along c", "lowest_plasmon_eV": 8.65, "interband_onset_eV": null, "reflectance_percent": {"450 nm": 63, "550 nm": 61, "633 nm": 66, "650 nm": 66}, "permittivity_at_633_nm": {"ε1": -10, "ε2": 19}, "dip_in_reflectance": {"wavelength_nm": 720, "reflectance_percent": 61}, "interband_ε2": {"0.5 eV": 46, "0.75 eV": 32, "1 eV": 31, "1.25 eV": 36, "1.5 eV": 23, "2 eV": 17, "3 eV": 6.6, "5 eV": 5.2}, "plasmonic_quality_−ε1/ε2_at_633_nm": 0.55, "colour_CIELAB": {"L*": 83, "a*": 2, "b*": 0, "C*": 2}, "sunlight_absorbed_by_an_opaque_piece_percent": 37, "daylight_through_a_10_nm_film_percent": 27, "width_of_hyperbolic_range_eV": 0.0, "absorption_of_a_small_sphere_in_water_um2_per_um3": {"400 to 700 nm": 22, "700 to 1350 nm": 4.8}, "mean_interband_ε2_from_800_to_2500_nm": 33}, "ground_state": {"method": "r²SCAN", "program": "dft", "energy_above_hull_meV_per_atom": 44, "magnetic_order": "none"}, "notes_on_the_results": {"notes": ["The free electrons' plasma energy is 4.04 eV (3.6 across c and 4.8 along c). The plasmon is given for light polarised along c, where the crystal conducts best. With the transitions between bands, the lowest plasmon lies at 8.65 eV, where that polarisation's ε₁ rises through zero and ε₂, with the free electrons' part, is 1.1.", "Up to 8 eV, the mean ε₂ of the transitions between bands has local peaks of 38 at 1.2 eV and 6.4 at 4.6 eV. For light polarised along c, the ε₂ of the transitions between bands is already over 1 at 0.3 eV, the lowest energy that is looked at, so no onset is given. A clear window, in which it stays under 1 just above the plasmon, is looked for only where the plasmon lies under 5 eV.", "At 633 nm, depending on the polarisation, it reflects 64% across c and 71% along c, a contrast of 8 points by the unrounded values.", "Between 0.5 and 5 eV, a small sphere of it in water absorbs with its most prominent peak at 4.08 eV, where its cross-section for each volume is 87 μm² per μm³ and ε is −3.6 + 2.7i for the polarisation that absorbs most. The sphere's plasmon needs ε₁ near −3.5 and a small ε₂.", "From 3.87 eV to 4.49 eV, ε₁ is negative for one polarisation and positive for another, and that is the widest of several such stretches. But to count as hyperbolic it has to be larger in size than ε₂ in both, and no such range is 0.05 eV wide. Within that stretch it comes nearest at 4.24 eV, where ε is 1.6 + 5.6i across c and −2.4 + 2.9i along c."]}, "run_times": {"this_property": ["r²SCAN single point with independent-particle optics (5 atoms, 512 k-points, 74 bands, k·p interpolation between the k-points): 50 s on 4 vCPUs (AMD EPYC)."]}}